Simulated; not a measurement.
{"material": "amorphous Al₀.₇La₀.₃O₁.₅ on Si", "family": "amorphous insulators on silicon, germanium and other cubic channels", "design": {"channel": "Si", "host": "Al", "guest": "La", "share": 0.3, "nitrogen": 0}, "what": "one cell of amorphous Al₀.₇La₀.₃O₁.₅", "formula": "Al31La13O66", "method": "Quenched from the melt with the learned potential PET-MAD, which also gave the vibrations, and relaxed with its cell in r²SCAN (our DFT code). The gap with vibrations is from one snapshot, so its difference from the gap at rest is noisy. A gap is at Γ. It passes over one filled level for every 20 anions, and up to as many empty ones that are spread over fewer than ten atoms. Our DFT code is version 0.2.0, and VASP is version 6.6.1, in our patched build r10. PET-MAD gives forces in two ways, as the gradient of its energy and by a quicker direct prediction, which needn't agree with it. This cell was quenched with the gradient, and the glasses in the method's own check against measurements with the direct forces. The optical permittivity is from r²SCAN in VASP.", "check_against_measurements": {"summary": "This method failed its check, against internal photoemission from one group on 12 channels and photoemission from seven groups on silicon. Between channels, a change in the insulator's conduction edge over the channel's valence edge was 0.68 eV off (root mean square), where 0.5 was allowed and predicting no change gives 0.70. A change of insulator was 0.69 eV off for electrons, against 0.64, and 0.87 for holes, against 0.92. Without silica, both were about twice as far off as predicting no change. Against internal photoemission, the conduction edges of insulators other than silica lay 0.5 eV too low on silicon, on average, and 0.5 eV too high on germanium. Barriers for holes were 0.7 eV too high on average, and Al₂O₃'s and HfO₂'s on silicon 0.9 to 2.3 eV too high. Nine of the alloy channels weren't compared, SiGe among them. The channel's gap, which the barrier for electrons subtracts, is unchecked, as are the density, the permittivity and the bonds.", "properties": {}}, "caveats": ["By our own rule, a cell is partly crystallised if its cations' strongest Bragg peak is over half a perfect crystal's. Glassy ones have 0.15 to 0.4 of it, and some lie between.", "The hybrid's gaps of these glasses can miss those of real films by about 2 eV either way. Silica's is 9.9 eV against a measured 8.9 (Afanas'ev and Stesmans, 2000)."], "quench_ps": 13.8, "partly_crystallised": false, "density_g_cm3": 4.093, "optical_permittivity_zz": 3.085, "gap_ev": {"r2scan": 4.351, "hse06": 5.417, "dielectric_dependent_pbe0": 6.85, "dielectric_dependent_pbe0_with_vibrations": 6.642}, "cations": {"Al": {"anions_around": 4.323, "median_bond_angstrom": 1.78}, "La": {"anions_around": 6.769, "median_bond_angstrom": 2.501}}, "largest_force_left_ev_angstrom": 0.038, "structure_from_learned_potential": {"lattice_angstrom": [[11.45, 0.0, 0.0], [0.0, 11.45, 0.0], [0.0, 0.0, 11.45]], "sites_fractional": [["O", 0.7539, 0.7106, 0.4919], ["O", 0.6053, 0.3753, 0.6535], ["O", 0.437, 0.4615, 0.8412], ["La", 0.9658, 0.3209, 0.6216], ["O", 0.2284, 0.5842, 0.8806], ["Al", 0.828, 0.1047, 0.5197], ["O", 0.9971, 0.7321, 0.4887], ["O", 0.6551, 0.5506, 0.1368], ["O", 0.3085, 0.1566, 0.5164], ["La", 0.8467, 0.6189, 0.1177], ["O", 0.6341, 0.8625, 0.88], ["Al", 0.8083, 0.3163, 0.9347], ["O", 0.4326, 0.637, 0.2602], ["O", 0.0663, 0.788, 0.8511], ["Al", 0.3573, 0.382, 0.2367], ["O", 0.5546, 0.6093, 0.6799], ["Al", 0.6672, 0.3982, 0.1749], ["Al", 0.9712, 0.8808, 0.7622], ["Al", 0.9239, 0.8734, 0.167], ["Al", 0.4203, 0.2457, 0.5771], ["Al", 0.4426, 0.5918, 0.4033], ["O", 0.8594, 0.4603, 0.974], ["O", 0.536, 0.2665, 0.4748], ["Al", 0.7086, 0.2874, 0.7181], ["O", 0.9346, 0.2277, 0.9576], ["O", 0.3196, 0.6151, 0.5274], ["O", 0.4339, 0.1851, 0.7176], ["O", 0.0427, 0.5852, 0.1003], ["O", 0.9792, 0.1388, 0.4978], ["O", 0.3898, 0.0043, 0.8527], ["O", 0.3631, 0.4459, 0.381], ["Al", 0.7632, 0.9216, 0.9474], ["O", 0.5382, 0.1081, 0.2772], ["O", 0.8201, 0.3807, 0.7776], ["O", 0.0513, 0.2163, 0.2001], ["O", 0.9623, 0.5202, 0.5605], ["Al", 0.0657, 0.166, 0.8956], ["Al", 0.6318, 0.1703, 0.9935], ["Al", 0.5022, 0.5615, 0.1467], ["O", 0.6768, 0.2324, 0.8593], ["La", 0.0575, 0.3848, 0.0821], ["O", 0.8235, 0.8323, 0.0592], ["O", 0.8435, 0.3841, 0.1972], ["O", 0.3266, 0.2301, 0.2352], ["O", 0.5455, 0.0372, 0.5075], ["Al", 0.0324, 0.4923, 0.425], ["O", 0.729, 0.6293, 0.8442], ["Al", 0.9751, 0.6493, 0.6359], ["La", 0.4435, 0.8775, 0.994], ["O", 0.6411, 0.8028, 0.6563], ["O", 0.8669, 0.9538, 0.841], ["O", 0.1813, 0.2343, 0.9791], ["O", 0.7028, 0.2878, 0.065], ["Al", 0.1556, 0.6878, 0.4935], ["Al", 0.7801, 0.8253, 0.5962], ["O", 0.3774, 0.8992, 0.6257], ["La", 0.2337, 0.0353, 0.7119], ["Al", 0.8402, 0.5293, 0.8366], ["Al", 0.1169, 0.6475, 0.8063], ["O", 0.9796, 0.3529, 0.3863], ["O", 0.1808, 0.0322, 0.3473], ["O", 0.1031, 0.2013, 0.7516], ["Al", 0.8313, 0.4043, 0.3562], ["La", 0.376, 0.9888, 0.3973], ["O", 0.4088, 0.6146, 0.0427], ["La", 0.5438, 0.9942, 0.7082], ["O", 0.7532, 0.1414, 0.391], ["O", 0.1401, 0.5902, 0.3759], ["O", 0.2396, 0.4467, 0.1635], ["Al", 0.124, 0.8662, 0.9678], ["Al", 0.4954, 0.47, 0.6991], ["O", 0.26, 0.8123, 0.0052], ["O", 0.5729, 0.5364, 0.4687], ["Al", 0.2865, 0.4628, 0.5144], ["O", 0.8901, 0.7742, 0.2766], ["O", 0.8916, 0.5511, 0.344], ["O", 0.9463, 0.0043, 0.2398], ["Al", 0.8758, 0.6899, 0.399], ["Al", 0.3802, 0.5986, 0.895], ["La", 0.2194, 0.6519, 0.1552], ["Al", 0.6018, 0.142, 0.4095], ["Al", 0.4339, 0.1366, 0.1735], ["Al", 0.6111, 0.7189, 0.7975], ["O", 0.7861, 0.3787, 0.5077], ["O", 0.8902, 0.7695, 0.6857], ["O", 0.1111, 0.016, 0.9226], ["La", 0.3618, 0.2687, 0.8884], ["Al", 0.3608, 0.7687, 0.5512], ["O", 0.4881, 0.7401, 0.4698], ["O", 0.4605, 0.721, 0.8468], ["Al", 0.6079, 0.6732, 0.5479], ["O", 0.3793, 0.396, 0.6165], ["O", 0.827, 0.9523, 0.5331], ["O", 0.1326, 0.6697, 0.6512], ["O", 0.709, 0.046, 0.0279], ["Al", 0.6339, 0.3909, 0.4824], ["La", 0.8433, 0.1669, 0.2], ["O", 0.0667, 0.9411, 0.6572], ["O", 0.6742, 0.377, 0.3263], ["O", 0.0648, 0.8572, 0.1084], ["La", 0.0296, 0.9398, 0.4472], ["O", 0.2373, 0.8146, 0.4626], ["O", 0.4942, 0.4057, 0.1675], ["La", 0.1477, 0.2318, 0.3858], ["La", 0.1598, 0.0579, 0.1427], ["O", 0.3604, 0.0013, 0.1667], ["O", 0.4834, 0.1741, 0.0306], ["O", 0.978, 0.5765, 0.7841], ["O", 0.7781, 0.1767, 0.6433], ["O", 0.1504, 0.4008, 0.5159]]}, "structure_after_r2scan": {"lattice_angstrom": [[11.149, 0.129, 0.125], [0.129, 11.606, 0.202], [0.125, 0.202, 11.603]], "sites_fractional": [["O", 0.7532, 0.7139, 0.4909], ["O", 0.6103, 0.3885, 0.6528], ["O", 0.4394, 0.4596, 0.8408], ["La", 0.9794, 0.3247, 0.6227], ["O", 0.2317, 0.5884, 0.867], ["Al", 0.8228, 0.1133, 0.5305], ["O", 0.9915, 0.7359, 0.476], ["O", 0.6565, 0.5429, 0.1285], ["O", 0.305, 0.1598, 0.5276], ["La", 0.839, 0.628, 0.0934], ["O", 0.6383, 0.8631, 0.869], ["Al", 0.8063, 0.3142, 0.9369], ["O", 0.437, 0.6381, 0.2546], ["O", 0.0673, 0.7897, 0.8516], ["Al", 0.3602, 0.3784, 0.2503], ["O", 0.5335, 0.621, 0.678], ["Al", 0.6706, 0.3929, 0.1801], ["Al", 0.9715, 0.881, 0.7585], ["Al", 0.9172, 0.866, 0.1657], ["Al", 0.4179, 0.249, 0.5798], ["Al", 0.4473, 0.5975, 0.3988], ["O", 0.8561, 0.4551, 0.9685], ["O", 0.5381, 0.2722, 0.4795], ["Al", 0.7058, 0.2896, 0.7202], ["O", 0.9325, 0.2219, 0.9645], ["O", 0.3178, 0.6171, 0.5208], ["O", 0.4414, 0.1868, 0.7169], ["O", 0.0362, 0.5762, 0.0958], ["O", 0.9785, 0.1453, 0.5162], ["O", 0.3994, 0.9999, 0.8433], ["O", 0.3723, 0.4506, 0.3846], ["Al", 0.761, 0.928, 0.9379], ["O", 0.5715, 0.1345, 0.2587], ["O", 0.8276, 0.375, 0.773], ["O", 0.0458, 0.1972, 0.2091], ["O", 0.9635, 0.5246, 0.5569], ["Al", 0.07, 0.1645, 0.9063], ["Al", 0.6238, 0.1773, 0.9937], ["Al", 0.4998, 0.5534, 0.1455], ["O", 0.6729, 0.2474, 0.8649], ["La", 0.0479, 0.3731, 0.0999], ["O", 0.8228, 0.8394, 0.0497], ["O", 0.8435, 0.3674, 0.2007], ["O", 0.338, 0.227, 0.2567], ["O", 0.546, 0.043, 0.4925], ["Al", 0.0346, 0.4943, 0.4203], ["O", 0.7293, 0.6244, 0.8337], ["Al", 0.9724, 0.6507, 0.6296], ["La", 0.4516, 0.8848, 0.9906], ["O", 0.6381, 0.8021, 0.653], ["O", 0.8672, 0.961, 0.832], ["O", 0.1814, 0.2284, 0.9931], ["O", 0.7005, 0.2835, 0.069], ["Al", 0.1552, 0.6901, 0.4853], ["Al", 0.7797, 0.826, 0.5894], ["O", 0.3799, 0.8968, 0.6195], ["La", 0.241, 0.0391, 0.7104], ["Al", 0.8413, 0.5209, 0.8295], ["Al", 0.1162, 0.6525, 0.7979], ["O", 0.9911, 0.357, 0.3794], ["O", 0.1826, 0.0315, 0.3529], ["O", 0.1192, 0.2087, 0.7666], ["Al", 0.8358, 0.398, 0.3559], ["La", 0.3816, 0.9807, 0.3989], ["O", 0.3876, 0.5803, 0.0488], ["La", 0.5583, 0.0016, 0.6978], ["O", 0.7611, 0.1513, 0.3963], ["O", 0.1408, 0.5967, 0.3708], ["O", 0.2251, 0.4311, 0.1923], ["Al", 0.125, 0.863, 0.9686], ["Al", 0.4915, 0.4763, 0.6977], ["O", 0.2662, 0.8145, 0.011], ["O", 0.5763, 0.5429, 0.4739], ["Al", 0.29, 0.4662, 0.5141], ["O", 0.8663, 0.7581, 0.2593], ["O", 0.8902, 0.5454, 0.3448], ["O", 0.9405, 0.9885, 0.2427], ["Al", 0.8706, 0.6849, 0.3896], ["Al", 0.3823, 0.5924, 0.9002], ["La", 0.2104, 0.6418, 0.1581], ["Al", 0.6041, 0.1553, 0.4029], ["Al", 0.4427, 0.1426, 0.1769], ["Al", 0.6106, 0.7205, 0.7956], ["O", 0.7942, 0.3651, 0.5094], ["O", 0.8933, 0.7749, 0.6801], ["O", 0.1124, 0.0141, 0.9313], ["La", 0.3521, 0.2744, 0.8801], ["Al", 0.3588, 0.7675, 0.5525], ["O", 0.4864, 0.7453, 0.4615], ["O", 0.4719, 0.7127, 0.8731], ["Al", 0.6038, 0.6779, 0.5475], ["O", 0.3769, 0.3979, 0.6215], ["O", 0.8197, 0.9601, 0.538], ["O", 0.1307, 0.6776, 0.6431], ["O", 0.6917, 0.0438, 0.014], ["Al", 0.6372, 0.3957, 0.4873], ["La", 0.8311, 0.1527, 0.2017], ["O", 0.073, 0.9438, 0.6588], ["O", 0.6743, 0.3895, 0.3329], ["O", 0.0634, 0.8454, 0.1094], ["La", 0.0305, 0.9453, 0.4595], ["O", 0.236, 0.8175, 0.4611], ["O", 0.4974, 0.401, 0.177], ["La", 0.1539, 0.2306, 0.3841], ["La", 0.1597, 0.0446, 0.15], ["O", 0.3756, 0.0055, 0.1793], ["O", 0.4708, 0.1831, 0.029], ["O", 0.9788, 0.5776, 0.7776], ["O", 0.7437, 0.1638, 0.6508], ["O", 0.1533, 0.4033, 0.5132]]}, "run_times": ["r²SCAN and HSE06 on the channel's crystal in our DFT code (8 atoms): 26 s on 16 vCPUs (Intel Xeon).", "melt and quench of the insulator on the channel with PET-MAD, 10 runs (229 atoms): 873 to 1,514 s each on 16 vCPUs (AMD EPYC, Intel Xeon).", "r²SCAN relaxation of the stack in our DFT code, 10 runs (229 atoms): 102 to 176 s each on 16 vCPUs (AMD EPYC, Intel Xeon).", "melt, quench and vibrations of the glass with PET-MAD, on its energy's gradient, 6 runs (110 atoms): 4,251 to 4,314 s each on 4 vCPUs (AMD EPYC).", "r²SCAN relaxation of the glass in our DFT code, 6 runs (110 atoms): 75 to 379 s each on 16 vCPUs (AMD EPYC, Intel Xeon).", "levels of the glass in our DFT code, once with HSE06 and twice with dielectric-dependent PBE0, 6 runs (110 atoms): 180 to 323 s each on 16 vCPUs (AMD EPYC)."]}